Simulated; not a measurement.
{"formula": "CsK3O2", "space_group": "Pn-3m", "property": "refractive index and optical absorption", "method": {"name": "r²SCAN+rVV10 by independent particles, moved to HSE06's gap, without excitons, local fields, phonons or spin–orbit coupling", "program": "dft", "known_error": "In our tests on 54 crystals with direct gaps over 1.2 eV, it missed the refractive index measured below the gap by 3% on average, while Abbe numbers were about a quarter too high, and absorption near the edge was often only half the measured."}, "notes": ["The onsets share the error of HSE06's gap. In our tests on 150 semiconductors to which it gave 1 to 4 eV, HSE06 missed the measured gap by 0.3 eV on average, and was up to about 1 eV too narrow in ionic ones.", "The remaining notes are on the crystal's structure and ground state.", "The gap in r²SCAN+rVV10 is typically 20 to 30% too narrow, by our tests."], "caution": "Some of these results are doubtful; see the notes after them.", "values": {"refractive_index_at_long_wavelengths": 1.8, "electronic_permittivity": 3.25, "refractive_index_at_589_nm": 1.88, "abbe_number": null, "onset_of_direct_absorption_at_1_per_μm_eV": 3.66, "onset_above_band_gap_eV": 0.93, "onset_of_direct_absorption_at_10_per_μm_eV": 3.88, "direct_absorption_at_589_nm_per_μm": 0, "efficiency_of_an_ideal_solar_cell_0.5_μm_thick_by_direct_absorption_percent": 0.9}, "structure": {"origin_choice": 2, "cell": {"a": 6.561}, "sites": [["Cs", "2a", 0.25, 0.25, 0.25], ["K", "6d", 0.25, 0.75, 0.75], ["O", "4b", 0, 0, 0]], "relaxed_in": "r²SCAN+rVV10", "starting_structure": "a calculated one from the Alexandria database"}, "ground_state": {"method": "r²SCAN+rVV10", "program": "dft", "energy_above_hull_meV_per_atom": 58, "magnetic_order": "none"}, "notes_on_the_results": {"notes": ["Every transition is moved up by 0.96 eV, which makes the least direct gap 2.73 eV, as in HSE06. That is also its band gap.", "The transition across r²SCAN+rVV10's least direct gap, at Γ, is weak: its Kane energy 2|p|²/m is 0.02 eV, as a mean over polarisations. That is summed over the 3 transitions within about 0.03 eV of the lowest. The first transition at that point whose mean Kane energy is 1 eV or more lies 0.93 eV higher.", "Direct absorption that is under 1 per μm, but can still matter in a thick piece, begins at the least direct gap of 2.73 eV.", "Up to 10 eV, the mean ε₂, smoothed by 0.1 eV, has peaks of 6.3 at 4.5 eV and 3.2 at 7.4 eV.", "The index rises by 0.0633 from 656 to 486 nm, for an Abbe number of 13.8, which doesn't count, since the crystal absorbs at or near those wavelengths.", "Sunlight (AM1.5G) offers 3.7 mA/cm² above the band gap of 2.73 eV, of which a film 500 nm thick on a mirror, with no reflection at its front, absorbs 0.4. With only the radiative loss of a perfect absorber with that gap, a film's efficiency would be 0.9%."]}, "run_times": {"this_property": ["HSE06 single point (12 atoms, 32 k-points): 17 s on 16 vCPUs (Intel Xeon).", "r²SCAN+rVV10 single point with independent-particle optics (12 atoms, 54 k-points, 101 bands, k·p interpolation between the k-points): 29 s on 4 vCPUs (Intel Xeon).", "r²SCAN+rVV10 single point with independent-particle optics (12 atoms, 54 k-points, 1 k-point for the optics, 21 empty bands): 15 s on 4 vCPUs (Intel Xeon).", "Together these used 7.5 vCPU-minutes."]}}